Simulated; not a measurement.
{"formula": "Fe6Ni5Ir", "space_group": "Cmmm", "property": "electric field gradients and quadrupole couplings", "method": {"name": "r²SCAN", "program": "our DFT code", "known_error": "In our tests on 74 crystals, none a known magnet or with a U, 83 quadrupole couplings lay typically 10% from the measured ones, but small ones can be far off, and in four salts with nearly degenerate d orbitals Fe's Mössbauer splittings were mostly 1.6 to 3 times too large."}, "notes": ["The gradients are for atoms at rest. Vzz is the tensor's principal value of largest size. A coupling is the size of eQVzz/h, for the isotope's tabulated quadrupole moment Q (Stone, IAEA, INDC(NDS)-0833, 2021). A site's number counts its element's sites in the structure's order. The gradients are calculated with harder PAW data than usual, which can change the gradients at elements other than Ir by about a tenth.", "Spin–orbit coupling is left out, which can move the gradients at and beside Ir. In our tests it moved some heavy elements' by next to nothing, and Bi's in Bi₂Se₃ by over half.", "The gradients are those of the magnetic state, whose order, uneven filling of the orbitals or slight distortion can give a site a gradient or an asymmetry that the structure's symmetry forbids. Where it makes a site's atoms differ, the largest is given. An NQR line leaves out the hyperfine field of that order, which would split it.", "The remaining notes are on the crystal's structure and ground state.", "r²SCAN puts the magnetic metals Cr, Fe and Co too low in energy beside many of their compounds, so one that has been made can seem unstable, most of all where that element is among its competing phases.", "r²SCAN can give a metal moments that are too large, or that the real one lacks, and can choose the wrong order."], "caution": "Some of these results are doubtful; see the notes after them.", "structure": {"cell": {"a": 3.631, "b": 10.815, "c": 7.08}, "sites": [["Fe", "4k", 0, 0, 0.242], ["Fe", "8n", 0, 0.3307, 0.2461], ["Ni", "2b", 0.5, 0, 0], ["Ni", "4i", 0, 0.1669, 0], ["Ni", "4j", 0, 0.1707, 0.5], ["Ir", "2c", 0.5, 0, 0.5]], "relaxed_in": "r²SCAN", "starting_structure": "a calculated one from the Alexandria database"}, "values": {"sites": {"Fe1": {"Vzz_1e21_V_per_m2": -2.38, "asymmetry": 0.32}, "Fe2": {"Vzz_1e21_V_per_m2": 2.95, "asymmetry": 0.55}, "Ni1": {"Vzz_1e21_V_per_m2": -1.8, "asymmetry": 0.36, "isotope": "61Ni", "quadrupole_coupling_size_MHz": 7.04, "highest_NQR_line_MHz": 3.59}, "Ni2": {"Vzz_1e21_V_per_m2": -1.11, "asymmetry": 0.2, "isotope": "61Ni", "quadrupole_coupling_size_MHz": 4.33, "highest_NQR_line_MHz": 2.18}, "Ni3": {"Vzz_1e21_V_per_m2": 1.4, "asymmetry": 0.07, "isotope": "61Ni", "quadrupole_coupling_size_MHz": 5.48, "highest_NQR_line_MHz": 2.74}}}, "ground_state": {"method": "r²SCAN", "program": "our DFT code", "energy_above_hull_meV_per_atom": 38, "magnetic_order": "ferromagnetic"}, "notes_on_the_results": {"notes": ["At Ir, a coarser mesh of k-points changes the gradient by 24%.", "By Löwdin's projections, Ir's d orbitals hold 8.22 electrons, and dxy + dx²−y² − (dxz + dyz)/2 − dz² is −0.03, with z along the axis of Vzz. These counts move charge from anions to cations, so they compare only between sites with like neighbours, and to about 0.03 electron. A positive imbalance makes Vzz more positive, but uneven p orbitals, which aren't counted, often outweigh it.", "The gradient at Ni1, Ni2, Ni3 and Ir is less sure than the known error says. In our repeats of gradients over 0.3 × 10²¹ V/m² that passed our other checks, our DFT code's and VASP's sizes differed by over a quarter at 17 of 48 sites of Ni and 12 of 44 of Ir, against 4% of all others.", "At Fe1, Fe2, Ni1, Ni2 and Ni3, a coarser mesh of k-points may change the gradient by up to a quarter, or by 0.04 × 10²¹ V/m² where it is small."]}, "run_times": {"this_property": ["Our DFT code, r²SCAN single point with electric field gradients, 2 runs (12 atoms, spin-polarised, 800 eV cutoff): 2.2 min (750 k-points) and 3.4 min (1,296 k-points) on 16 vCPUs (AMD EPYC).", "Our DFT code, r²SCAN single point (12 atoms, 750 k-points, spin-polarised): 60 s on 16 vCPUs (AMD EPYC).", "Together these used 1.7 vCPU-hours."]}}